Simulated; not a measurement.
{"formula": "Ag5Br8", "space_group": "C2/m", "property": "relaxed structure and formation energy", "method": {"name": "r²SCAN+rVV10", "program": "dft", "known_error": "On compounds with a large volume per atom in our tests, it missed measured formation enthalpies by 0.06 eV per atom and volumes by 1.7% on average. Its competing phases and elements may have used any of our builds. Put on one zero, their energies agreed within 0.13 meV per atom in nine of ten, but about one magnetic run in fifty ended in another state."}, "notes": ["A learned potential took the relaxation's first steps, and DFT finished it. No distortion of lower symmetry was looked for, except any that an order of spins or orbitals brings, so the crystal may be unstable against one.", "The hull is built from a list of measured and predicted phases of these elements, in the same method. Most of those were relaxed by a learned potential and then loosely by DFT, which in a few left the potential's cell as it was.", "In our tests the cohesive energies of 22 transition metals missed by 0.4 eV per atom on average, and a compound carries its elements' errors in proportion.", "The states at the Fermi level are averaged over about 0.1 eV.", "A label such as Ag1 counts that element's sites, in the structure's order.", "The formation energy is relative to fcc Ag and solid Br₂.", "Our list of phases has no other structure of this formula, so none was compared.", "Without a U, r²SCAN+rVV10 can turn an insulating oxide or halide with moments into a metal.", "r²SCAN+rVV10 can give a metal moments that are too large, or that the real one lacks, and can choose the wrong order."], "values": {"formation_energy_eV_per_atom": -0.339, "energy_above_hull_meV_per_atom": 18, "cohesive_energy_eV_per_atom": 2.47, "band_gap_eV": 0.0, "states_at_fermi_level_per_eV_per_atom": 0.56, "unenhanced_sommerfeld_coefficient_mJ_per_K2_per_mol_of_atoms": 1.32, "density_g_per_cm3": 5.67, "volume_Å3_per_atom": 26.53, "magnetic_order": "antiferromagnetic", "kind_of_order_is_decided_in_this_method": true, "net_moment_μB_per_formula_unit": 0.0, "dimensions_of_bonding": 3, "is_polar": false, "nearest_neighbours_Å": {"Ag–Br": 2.63}, "neighbours": {"Ag1": "6 Br (4 at 2.77 and 2 at 2.82 Å) and 2 Ag at 3.27 Å [AgBr₆ octahedron, angles 85 to 95°]", "Ag2": "6 Br (2 at 2.63, 2 at 2.64 and 2 at 3.12 Å) [AgBr₆ octahedron, uneven bonds, angles 85 to 93°]", "Ag3": "6 Br at 2.67 to 3.30 Å and 1 Ag at 3.27 Å [AgBr₆ octahedron, uneven bonds, angles 85 to 95°]", "Br1": "4 Ag (2 at 2.64, 1 at 2.82 and 1 at 3.30 Å)", "Br2": "3 Ag (2 at 2.63 and 1 at 2.95 Å, the nearest two 91° apart)", "Br3": "4 Ag (3 at 2.67 to 2.77 and 1 at 3.12 Å)"}, "lowest_mixture_of_other_formulas": [{"formula": "Ag3Br4", "space_group": "C2/m", "share_of_atoms": 0.897, "formation_energy_eV_per_atom": -0.397, "structure_is_by_analogy": true}, {"formula": "Br2", "share_of_atoms": 0.103}], "energy_above_that_mixture_meV_per_atom": 18}, "structure": {"cell": {"a": 12.486, "b": 7.647, "c": 9.015, "beta": 126.73}, "sites": [["Ag", "2a", 0, 0, 0], ["Ag", "4h", 0, 0.2556, 0.5], ["Ag", "4i", 0.2706, 0, 0.0216], ["Br", "4i", 0.0452, 0, 0.3467], ["Br", "4i", 0.4462, 0, 0.6513], ["Br", "8j", 0.1995, 0.2517, 0.1587]], "relaxed_in": "r²SCAN+rVV10", "before_relaxation": {"source": "a calculated one from the Alexandria database", "space_group": "C2/m", "cell": {"a": 12.952, "b": 7.745, "c": 9.255, "beta": 123.99}, "sites": [["Ag", "2a", 0, 0, 0], ["Ag", "4h", 0, 0.2543, 0.5], ["Ag", "4i", 0.279, 0, 0.0266], ["Br", "4i", 0.0367, 0, 0.341], ["Br", "4i", 0.4547, 0, 0.6556], ["Br", "8j", 0.1928, 0.2452, 0.1458]]}}, "notes_on_the_results": {"notes": ["Through its 6 Br, Ag1 shares faces with 2 Ag, and corners with 12 Ag (Ag–Br–Ag 126 to 132°). Through its 6 Br, Ag2 shares edges with 6 Ag, and corners with 4 Ag (Ag–Br–Ag 128 to 132°). Through its 6 Br, Ag3 shares a face with 1 Ag, edges with 6 Ag, and corners with 2 Ag (Ag–Br–Ag 126°).", "The relaxed crystal is itself among the listed phases, one from Alexandria."]}, "run_times": {"relaxation_and_ground_state": ["The learned potential PET-MAD, first guess at the structure, which DFT may not use (13 atoms): 8 s on 4 vCPUs (AMD EPYC).", "r²SCAN+rVV10 single point (13 atoms, 3×3×3 k-mesh, spin-polarised): 13 s on 4 vCPUs (AMD EPYC).", "r²SCAN+rVV10 single point, 22 runs: from 7 s (13 atoms, 84 k-points, light settings) to 6.2 min (26 atoms, 147 k-points, spin-polarised) on 16 vCPUs (Intel Xeon), summing to 14 min.", "r²SCAN+rVV10 relaxation (13 atoms, 5×5×5 k-mesh, spin-polarised, 7 steps): 28 s on 16 vCPUs (Intel Xeon).", "r²SCAN+rVV10 single point with band energies (26 atoms, 147 k-points, bands at 121 k-points, spin-polarised): 5.8 min on 16 vCPUs (Intel Xeon).", "Together these used 5.4 vCPU-hours."]}}